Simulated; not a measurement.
{"formula": "SrCa8Bi6", "space_group": "R-3", "property": "band gap", "method": {"name": "HSE06, without phonons or spin–orbit coupling, but for the values that name the coupling", "program": "dft", "known_error": "In our tests on 56 compounds of Tl, Pb or Bi, HSE06 without spin–orbit coupling missed the measured gap by 0.5 eV on average, and was usually too wide."}, "notes": ["The change that spin–orbit coupling makes to the gap is from HSE06 made self-consistent with it.", "In our tests on 16 gaps under 4 eV, HSE06 with the coupling was 0.2 eV narrower than measured on average, and it can be 1 eV narrower in an ionic crystal."], "structure": {"cell": {"a": 8.983, "c": 23.158}, "sites": [["Sr", "3a", 0, 0, 0], ["Ca", "6c", 0, 0, 0.3331], ["Ca", "18f", 0.0012, 0.3319, 0.1153], ["Bi", "18f", 0.0009, 0.3382, 0.9248]], "relaxed_in": "r²SCAN+rVV10", "starting_structure": "a calculated one from the Open Quantum Materials Database"}, "values": {"band_gap_eV": 1.21, "gap_type": "direct", "valence_top_at": "Γ", "conduction_bottom_at": "Γ", "least_direct_gap_eV": 1.21, "band_gap_with_spin_orbit_eV": 0.91, "least_direct_gap_with_spin_orbit_eV": 0.91}, "ground_state": {"method": "r²SCAN+rVV10", "program": "dft", "energy_above_hull_meV_per_atom": 22, "band_gap_eV": 1.24, "band_gap_with_spin_orbit_eV": 0.97, "magnetic_order": "none"}, "run_times": {"this_property": ["HSE06 single point with band energies (15 atoms, 3×3×3 k-mesh, bands at 3 k-points): 38 s on 16 vCPUs (AMD EPYC).", "HSE06 single point (15 atoms, 2×2×2 k-mesh): 13 s on 16 vCPUs (AMD EPYC).", "HSE06+SOC single point (15 atoms, 2×2×2 k-mesh): 52 s on 16 vCPUs (AMD EPYC).", "Together these used 27 vCPU-minutes."]}}